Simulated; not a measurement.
{"formula": "GeSb2Te4", "space_group": "R3m", "property": "surface energy and band edges", "of": {"face": "(0 0 0 1)", "terminations": ["Te, with Sb at 1.71 Å, Te at 3.74 Å, Sb at 5.71 Å, Te at 7.45 Å and Ge at 9.60 Å beneath it as cut", "Te, with Ge at 1.40 Å beneath it as cut"]}, "method": {"name": "r²SCAN+rVV10 on a slab", "program": "dft"}, "notes": ["The cut breaks no bond between nearest neighbours.", "The slab's two sides differ, so its energy and stress are their means, and any pair of numbers is in the order of the terminations.", "The slab is bare and stoichiometric. A learned potential (PET-OMat) chose its cut.", "The values leave out spin–orbit coupling.", "The remaining notes are on the crystal's structure and ground state.", "Without spin–orbit coupling, a narrow gap in r²SCAN+rVV10 of a compound of Sb, Te, Hg or Tl can be too wide as well as too narrow.", "With spin–orbit coupling a gap in r²SCAN+rVV10 is usually too narrow, so it needn't be nearer the real one than the gap without."], "caution": "Some of these results are doubtful; see the notes after them.", "structure": {"cell": {"a": 4.243, "c": 41.948}, "sites": [["Ge", "3a", 0, 0, 0], ["Sb", "3a", 0, 0, 0.1452], ["Sb", "3a", 0, 0, 0.5739], ["Te", "3a", 0, 0, 0.2821], ["Te", "3a", 0, 0, 0.4379], ["Te", "3a", 0, 0, 0.7], ["Te", "3a", 0, 0, 0.8603]], "relaxed_in": "r²SCAN+rVV10", "starting_structure": "a calculated one from the Materials Project", "slab": {"atoms": 14, "thickness_A": 28.0, "surface_cell": {"a": 4.24, "b": 4.24, "gamma": 120.0}}}, "values": {"mean_surface_energy_J_per_m2": null, "ionisation_energy_eV": null, "electron_affinity_eV": null}, "ground_state": {"method": "r²SCAN+rVV10", "program": "dft", "energy_above_hull_meV_per_atom": 15, "magnetic_order": "none"}, "notes_on_the_results": {"notes": ["As cut, the slab seems to have an electric field inside, from a polar cut or from charge that passes between its sides, and it wasn't relaxed. Another termination of this face needn't have one. Such a field tilts a slab's levels, and makes its energy depend on its thickness. So its figures are unreliable, and none is given as a value.", "The remaining notes are on the crystal's structure and ground state.", "Another structure of this formula, one from Alexandria in space group R-3m, lies 7 meV per atom below the crystal."], "on_the_method": {"known_error": "None applies, since it gives no value."}}, "run_times": {"this_property": ["The learned potential PET-OMat, first guess at the structure, which DFT may not use (7 atoms): 9 s on 4 vCPUs (AMD EPYC).", "The learned potential PET-OMat, screening and relaxations of candidate slabs (at most 128 atoms, 15 faces): 2.2 min on 16 vCPUs (Intel Xeon).", "r²SCAN+rVV10 single point, 2 runs: 15 s (7 atoms, 147 k-points) and 19 s (14 atoms, 49 k-points, cell with vacuum) on 4 vCPUs.", "r²SCAN+rVV10 single point, 2 runs: 16 s (14 atoms, 169 k-points, cell with vacuum) and 29 s (7 atoms, 845 k-points) on 16 vCPUs (AMD EPYC).", "r²SCAN+rVV10 single point with band energies (7 atoms, 100 k-points, bands at 1 k-point): 8 s on 4 vCPUs (AMD EPYC).", "HSE06 single point with band energies, 2 runs (7 atoms, 100 k-points, bands at 3 k-points): 39 to 40 s each on 16 vCPUs (AMD EPYC).", "Together these used 72 vCPU-minutes."]}}